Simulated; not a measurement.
{"material": "amorphous Ga₀.₈Ti₀.₂O₁.₁₆N₀.₂₉ on SiGe₃", "family": "amorphous insulators on silicon, germanium and other cubic channels", "design": {"channel": "SiGe3", "host": "Ga", "guest": "Ti", "share": 0.2, "nitrogen": 0.2}, "what": "one cell of amorphous Ga₀.₈Ti₀.₂O₁.₁₆N₀.₂₉", "formula": "Ga40Ti10N14O59", "method": "Quenched from the melt with the learned potential PET-MAD, which also gave the vibrations, and relaxed with its cell in r²SCAN (our DFT code). The gap with vibrations is from one snapshot, so its difference from the gap at rest is noisy. A gap is at Γ. It passes over one filled level for every 20 anions, and up to as many empty ones that are spread over fewer than ten atoms. The optical permittivity is from r²SCAN in VASP.", "check_against_measurements": {"summary": "This method failed its check, against internal photoemission from one group on 12 channels and photoemission from seven groups on silicon. Between channels, a change in the insulator's conduction edge over the channel's valence edge was 0.68 eV off (root mean square), where 0.5 was allowed and predicting no change gives 0.70. A change of insulator was 0.69 eV off for electrons, against 0.64, and 0.87 for holes, against 0.92. Without silica, both were about twice as far off as predicting no change. Against internal photoemission, the conduction edges of insulators other than silica lay 0.5 eV too low on silicon, on average, and 0.5 eV too high on germanium. Barriers for holes were 0.7 eV too high on average, and Al₂O₃'s and HfO₂'s on silicon 0.9 to 2.3 eV too high. Nine of the alloy channels weren't compared, SiGe among them. The channel's gap, which the barrier for electrons subtracts, is unchecked, as are the density, the permittivity and the bonds.", "properties": {}}, "caveats": ["By our own rule, a cell is partly crystallised if its cations' strongest Bragg peak is over half a perfect crystal's. Glassy ones have 0.15 to 0.4 of it, and some lie between.", "The hybrid's gaps of these glasses can miss those of real films by about 2 eV either way. Silica's is 9.9 eV against a measured 8.9 (Afanas'ev and Stesmans, 2000)."], "quench_ps": 15.3, "partly_crystallised": false, "density_g_cm3": 4.836, "optical_permittivity_zz": 4.239, "gap_ev": {"r2scan": 2.785, "hse06": 3.784, "dielectric_dependent_pbe0": 4.4, "dielectric_dependent_pbe0_with_vibrations": 4.344}, "cations": {"Ga": {"anions_around": 4.275, "median_bond_angstrom": 1.893}, "Ti": {"anions_around": 5.6, "median_bond_angstrom": 1.964}}, "largest_force_left_ev_angstrom": 0.052, "structure_from_learned_potential": {"lattice_angstrom": [[11.516, 0.0, 0.0], [0.0, 11.516, 0.0], [0.0, 0.0, 11.516]], "sites_fractional": [["O", 0.5511, 0.7472, 0.4655], ["Ti", 0.9852, 0.3949, 0.7583], ["O", 0.0059, 0.7215, 0.3586], ["Ga", 0.1752, 0.2044, 0.7478], ["Ti", 0.4487, 0.9252, 0.703], ["Ga", 0.7524, 0.97, 0.2417], ["Ga", 0.9639, 0.2628, 0.5203], ["O", 0.6812, 0.4222, 0.5089], ["N", 0.4005, 0.942, 0.3212], ["O", 0.8099, 0.1297, 0.224], ["Ga", 0.2021, 0.4413, 0.5249], ["Ga", 0.0414, 0.8732, 0.3289], ["Ti", 0.6218, 0.5584, 0.487], ["Ga", 0.5626, 0.4467, 0.2308], ["O", 0.7923, 0.0972, 0.6962], ["O", 0.1126, 0.8658, 0.1862], ["Ga", 0.2523, 0.5608, 0.094], ["O", 0.9195, 0.2753, 0.3571], ["Ga", 0.538, 0.4317, 0.723], ["O", 0.5323, 0.1186, 0.1912], ["O", 0.3228, 0.5281, 0.2331], ["Ga", 0.7492, 0.2425, 0.3363], ["Ga", 0.4217, 0.7883, 0.0722], ["Ti", 0.0459, 0.4014, 0.3209], ["Ga", 0.4847, 0.5367, 0.9653], ["Ga", 0.3355, 0.2008, 0.4836], ["Ga", 0.8657, 0.6482, 0.3416], ["Ti", 0.7113, 0.6487, 0.0841], ["O", 0.9701, 0.7208, 0.7721], ["O", 0.5077, 0.5446, 0.601], ["O", 0.4493, 0.0617, 0.7844], ["O", 0.608, 0.949, 0.617], ["Ga", 0.532, 0.2431, 0.0909], ["O", 0.9139, 0.5034, 0.2936], ["O", 0.2205, 0.1522, 0.5957], ["N", 0.8061, 0.5156, 0.0435], ["O", 0.0967, 0.5886, 0.1012], ["Ga", 0.1358, 0.6782, 0.4506], ["O", 0.6766, 0.7264, 0.6726], ["O", 0.909, 0.1186, 0.9672], ["N", 0.6091, 0.2881, 0.7201], ["O", 0.2697, 0.7279, 0.0675], ["Ga", 0.9608, 0.8381, 0.6639], ["Ga", 0.0927, 0.6268, 0.7074], ["Ga", 0.7111, 0.2813, 0.5988], ["Ga", 0.304, 0.8796, 0.4372], ["O", 0.4477, 0.189, 0.962], ["Ga", 0.8718, 0.7753, 0.8881], ["O", 0.4588, 0.9424, 0.0317], ["O", 0.1624, 0.3595, 0.2316], ["O", 0.5258, 0.5414, 0.355], ["O", 0.2173, 0.0999, 0.8597], ["O", 0.4779, 0.151, 0.5112], ["O", 0.8422, 0.8865, 0.5601], ["Ga", 0.9647, 0.5588, 0.013], ["O", 0.7607, 0.6605, 0.4637], ["Ga", 0.5349, 0.8488, 0.3292], ["Ga", 0.921, 0.1882, 0.105], ["Ga", 0.1197, 0.029, 0.5495], ["O", 0.7008, 0.9068, 0.1061], ["O", 0.0428, 0.1108, 0.184], ["O", 0.308, 0.892, 0.8339], ["N", 0.1539, 0.3593, 0.7739], ["O", 0.9551, 0.7258, 0.0154], ["O", 0.3305, 0.4859, 0.976], ["Ga", 0.3713, 0.6442, 0.5905], ["O", 0.129, 0.5259, 0.4012], ["O", 0.075, 0.9557, 0.6928], ["O", 0.576, 0.5493, 0.1038], ["N", 0.7256, 0.7178, 0.9349], ["O", 0.3592, 0.9351, 0.5813], ["O", 0.3917, 0.3967, 0.7717], ["Ga", 0.593, 0.056, 0.4739], ["O", 0.4455, 0.3466, 0.1847], ["N", 0.152, 0.9301, 0.4293], ["O", 0.8395, 0.3301, 0.8527], ["Ga", 0.722, 0.4219, 0.9237], ["Ga", 0.361, 0.0541, 0.9368], ["O", 0.314, 0.1809, 0.3188], ["O", 0.0809, 0.7378, 0.588], ["Ga", 0.1321, 0.0037, 0.1042], ["O", 0.4262, 0.7442, 0.7067], ["O", 0.1021, 0.9105, 0.9717], ["N", 0.9813, 0.1018, 0.4939], ["O", 0.9041, 0.9498, 0.3066], ["Ti", 0.3863, 0.0677, 0.2261], ["Ga", 0.9597, 0.105, 0.3257], ["Ga", 0.106, 0.7618, 0.0625], ["O", 0.9492, 0.3381, 0.1354], ["Ga", 0.3344, 0.733, 0.846], ["Ga", 0.5581, 0.1922, 0.8395], ["Ga", 0.8228, 0.4239, 0.18], ["Ga", 0.3139, 0.352, 0.2826], ["N", 0.2461, 0.5466, 0.64], ["O", 0.8504, 0.9053, 0.7995], ["N", 0.4676, 0.7007, 0.9391], ["Ti", 0.8696, 0.1741, 0.827], ["Ga", 0.6144, 0.9552, 0.9843], ["O", 0.6713, 0.0776, 0.8886], ["N", 0.6055, 0.5208, 0.8486], ["Ga", 0.3953, 0.6389, 0.3197], ["N", 0.725, 0.1616, 0.4779], ["N", 0.6627, 0.936, 0.3771], ["O", 0.0089, 0.5007, 0.6472], ["O", 0.0067, 0.1955, 0.7554], ["O", 0.0977, 0.3297, 0.4711], ["Ga", 0.7073, 0.9703, 0.7603], ["Ti", 0.6103, 0.702, 0.8264], ["O", 0.2807, 0.0577, 0.0927], ["O", 0.2046, 0.6408, 0.8374], ["O", 0.9982, 0.5004, 0.8734], ["Ga", 0.1571, 0.9531, 0.8289], ["O", 0.589, 0.877, 0.8333], ["O", 0.6337, 0.3031, 0.9856], ["Ga", 0.8357, 0.0498, 0.5455], ["Ti", 0.2626, 0.4704, 0.8034], ["Ti", 0.6883, 0.8007, 0.5361], ["O", 0.3271, 0.363, 0.4494], ["N", 0.3072, 0.7076, 0.4424], ["O", 0.8683, 0.3237, 0.6261], ["O", 0.7724, 0.692, 0.2198], ["O", 0.4796, 0.7406, 0.218], ["N", 0.6922, 0.3557, 0.2422]]}, "structure_after_r2scan": {"lattice_angstrom": [[11.338, -0.051, -0.052], [-0.051, 11.822, -0.02], [-0.052, -0.02, 11.292]], "sites_fractional": [["O", 0.5488, 0.753, 0.4581], ["Ti", 0.9974, 0.3899, 0.7593], ["O", 0.0068, 0.7178, 0.35], ["Ga", 0.1857, 0.2046, 0.745], ["Ti", 0.4479, 0.9257, 0.7075], ["Ga", 0.7531, 0.974, 0.239], ["Ga", 0.9589, 0.2557, 0.5208], ["O", 0.6845, 0.4256, 0.5136], ["N", 0.4004, 0.9447, 0.3195], ["O", 0.8104, 0.1292, 0.2191], ["Ga", 0.2019, 0.4284, 0.5557], ["Ga", 0.0366, 0.8693, 0.3301], ["Ti", 0.6304, 0.5608, 0.4938], ["Ga", 0.5577, 0.4479, 0.2304], ["O", 0.7973, 0.0945, 0.6953], ["O", 0.107, 0.8656, 0.1844], ["Ga", 0.2467, 0.5622, 0.1159], ["O", 0.9159, 0.2756, 0.3561], ["Ga", 0.5354, 0.4387, 0.7215], ["O", 0.5367, 0.12, 0.1996], ["O", 0.3295, 0.5271, 0.2502], ["Ga", 0.7473, 0.2389, 0.3295], ["Ga", 0.4211, 0.7849, 0.0693], ["Ti", 0.0437, 0.406, 0.3339], ["Ga", 0.4702, 0.5311, 0.9518], ["Ga", 0.3351, 0.1981, 0.4863], ["Ga", 0.8651, 0.6433, 0.3334], ["Ti", 0.7087, 0.6344, 0.0755], ["O", 0.9572, 0.7158, 0.7616], ["O", 0.5024, 0.5468, 0.5977], ["O", 0.4476, 0.0596, 0.7896], ["O", 0.6105, 0.9488, 0.6166], ["Ga", 0.5494, 0.2482, 0.1049], ["O", 0.9035, 0.4962, 0.2955], ["O", 0.2226, 0.1433, 0.5956], ["N", 0.8147, 0.5119, 0.0354], ["O", 0.0905, 0.5895, 0.123], ["Ga", 0.1369, 0.6729, 0.4463], ["O", 0.6725, 0.7232, 0.6657], ["O", 0.9066, 0.1204, 0.9548], ["N", 0.5967, 0.2933, 0.7192], ["O", 0.2686, 0.7245, 0.0821], ["Ga", 0.9564, 0.8393, 0.6615], ["Ga", 0.0886, 0.636, 0.7011], ["Ga", 0.7021, 0.281, 0.5957], ["Ga", 0.3031, 0.878, 0.4351], ["O", 0.4537, 0.1889, 0.974], ["Ga", 0.8699, 0.7729, 0.8868], ["O", 0.4566, 0.9372, 0.0319], ["O", 0.1591, 0.3653, 0.2399], ["O", 0.5419, 0.5476, 0.3542], ["O", 0.2187, 0.1011, 0.8611], ["O", 0.4784, 0.1486, 0.5155], ["O", 0.841, 0.8893, 0.5532], ["Ga", 0.9785, 0.5488, 0.0101], ["O", 0.7626, 0.6638, 0.46], ["Ga", 0.5354, 0.8543, 0.3219], ["Ga", 0.9209, 0.1859, 0.0973], ["Ga", 0.1183, 0.0264, 0.5474], ["O", 0.7082, 0.9135, 0.1], ["O", 0.0445, 0.1109, 0.1773], ["O", 0.3063, 0.8901, 0.8291], ["N", 0.1749, 0.3602, 0.7271], ["O", 0.9656, 0.7115, 0.0004], ["O", 0.3105, 0.4901, 0.9907], ["Ga", 0.3679, 0.6473, 0.5908], ["O", 0.1219, 0.5213, 0.4194], ["O", 0.0715, 0.9553, 0.691], ["O", 0.5708, 0.5389, 0.0954], ["N", 0.7229, 0.7192, 0.9364], ["O", 0.3617, 0.9346, 0.5796], ["O", 0.3958, 0.4514, 0.8046], ["Ga", 0.5895, 0.0545, 0.4714], ["O", 0.4419, 0.3434, 0.1915], ["N", 0.1517, 0.9332, 0.4241], ["O", 0.8524, 0.3384, 0.8538], ["Ga", 0.7251, 0.4228, 0.9165], ["Ga", 0.3647, 0.0588, 0.943], ["O", 0.31, 0.1818, 0.3212], ["O", 0.0778, 0.7421, 0.5805], ["Ga", 0.1295, 0.9989, 0.1026], ["O", 0.4276, 0.7473, 0.7041], ["O", 0.0995, 0.9084, 0.9683], ["N", 0.9808, 0.1012, 0.4906], ["O", 0.9052, 0.9529, 0.3035], ["Ti", 0.3867, 0.0718, 0.2294], ["Ga", 0.9639, 0.1044, 0.321], ["Ga", 0.1072, 0.7595, 0.064], ["O", 0.9454, 0.3322, 0.1233], ["Ga", 0.3311, 0.7357, 0.8404], ["Ga", 0.5636, 0.1984, 0.8488], ["Ga", 0.8216, 0.4158, 0.1718], ["Ga", 0.3117, 0.3517, 0.2927], ["N", 0.2395, 0.5592, 0.6478], ["O", 0.8499, 0.9, 0.7971], ["N", 0.4624, 0.6943, 0.9356], ["Ti", 0.8727, 0.1841, 0.8166], ["Ga", 0.6122, 0.9548, 0.9819], ["O", 0.668, 0.0763, 0.8869], ["N", 0.6146, 0.5259, 0.8446], ["Ga", 0.4079, 0.6437, 0.3248], ["N", 0.7215, 0.1627, 0.4751], ["N", 0.6637, 0.9394, 0.3758], ["O", 0.9957, 0.5053, 0.664], ["O", 0.0178, 0.2052, 0.757], ["O", 0.0915, 0.3306, 0.4813], ["Ga", 0.709, 0.9718, 0.7609], ["Ti", 0.6073, 0.7003, 0.8226], ["O", 0.2799, 0.0555, 0.0948], ["O", 0.194, 0.6516, 0.8433], ["O", 0.0574, 0.4711, 0.8916], ["Ga", 0.1582, 0.9564, 0.8277], ["O", 0.5896, 0.8746, 0.8323], ["O", 0.6403, 0.3007, 0.9776], ["Ga", 0.8323, 0.0485, 0.5392], ["Ti", 0.24, 0.4854, 0.8196], ["Ti", 0.6864, 0.8038, 0.531], ["O", 0.3251, 0.3575, 0.4644], ["N", 0.3065, 0.7097, 0.4403], ["O", 0.8645, 0.3116, 0.6329], ["O", 0.7716, 0.6868, 0.2094], ["O", 0.4859, 0.7412, 0.2152], ["N", 0.6825, 0.3443, 0.2267]]}, "run_times": ["r²SCAN and HSE06 on the channel's crystal in our DFT code (8 atoms): 227 s on 16 vCPUs (AMD EPYC).", "melt, quench and vibrations of the glass with PET-MAD, 6 runs (123 atoms): 2,205 to 3,035 s each on 4 vCPUs (AMD EPYC).", "r²SCAN relaxation of the glass in our DFT code, 6 runs (123 atoms): 176 to 887 s each on 16 vCPUs (AMD EPYC, Intel Xeon).", "levels of the glass in our DFT code, once with HSE06 and twice with dielectric-dependent PBE0, 6 runs (123 atoms): 501 to 968 s each on 16 vCPUs (AMD EPYC, Intel Xeon).", "melt and quench of the insulator on the channel with PET-MAD, 10 runs (250 atoms): 577 to 1,654 s each on 16 vCPUs (AMD EPYC, Intel Xeon).", "r²SCAN relaxation of the stack in our DFT code, 10 runs (250 atoms): 303 to 751 s each on 16 vCPUs (AMD EPYC, Intel Xeon)."]}